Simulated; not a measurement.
{"series": "added O (1 for each (1×1) cell), on bare bcc (110) faces of the class: metal", "what_changes": "the material, and with it the slab's cell and thickness", "about": "These values are gathered from the members' own records, and the series may have further members that aren't given here. A pair of members is compared in the methods that have both. The methods disagree on it if two put it in opposite orders, each by more than any stated margin, and it's otherwise too close to tell if one is within that margin. Signs are counted likewise. A percentage is null where the mean size is within the margin. Agreement between methods doesn't show that they're right.", "quantities": [{"quantity": "the mean energy of 1/2 O₂(g) → O(surface), in eV", "methods_and_checks": ["r²SCAN+rVV10, on the lowest structures that a search on learned potentials and DFT's relaxations found. A mean or a change counts from the starting surface. RPBE and rev-vdW-DF2 are single points on the r²SCAN+rVV10 structures and lattice, and of those only rev-vdW-DF2 has dispersion. The cell keeps the untreated lattice, so a modified layer can be strained. Energies have no zero-point, thermal or spin–orbit terms, and none is a barrier. Against measurements, r²SCAN+rVV10 overbound atoms on metals by a mean 12% of their bonds (28% for halogens), where RPBE erred by 5%, and its shifts of levels were off by 38%. Both missed our marks."], "members": [{"member": "bare Nb(110), at 13.0 per nm²", "note": "Back bonds broken in the cell: 0. Added atoms that lie beneath a neighbour: 3.", "r²SCAN+rVV10": -4.83, "RPBE": -4.0, "rev-vdW-DF2": -4.56}, {"member": "bare Ta(110), at 13.0 per nm²", "note": "The added atoms lie on the surface, and break none of its back bonds.", "r²SCAN+rVV10": -4.98, "RPBE": -4.17, "rev-vdW-DF2": -4.69}, {"member": "bare W(110), at 14.2 per nm²", "note": "The added atoms lie on the surface, and break none of its back bonds.", "r²SCAN+rVV10": -4.24, "RPBE": -3.54, "rev-vdW-DF2": -4.06}], "agreement": {"margin": 0.03, "all methods": {"on_each_member's_sign": {"agree": 3, "disagree": 0}, "on_each_pair's_order": {"agree": 3, "disagree": 0}}, "RPBE against r²SCAN+rVV10": {"on_each_member's_sign": {"agree": 3, "disagree": 0}, "on_each_pair's_order": {"agree": 3, "disagree": 0}, "mean_difference": 0.78, "mean_absolute_difference_as_percent_of_the_mean_size": 16.7, "mean_absolute_difference_in_changes_between_members_as_percent_of_their_mean_size": 17.6}, "rev-vdW-DF2 against r²SCAN+rVV10": {"on_each_member's_sign": {"agree": 3, "disagree": 0}, "on_each_pair's_order": {"agree": 3, "disagree": 0}, "mean_difference": 0.247, "mean_absolute_difference_as_percent_of_the_mean_size": 5.3, "mean_absolute_difference_in_changes_between_members_as_percent_of_their_mean_size": 14.9}}}, {"quantity": "the change of the work function, in eV", "methods_and_checks": [{"for": ["bare Nb(110), at 13.0 per nm²"], "about": "r²SCAN+rVV10, on the lowest structures that a search on learned potentials and DFT's relaxations found. A mean or a change counts from the starting surface. RPBE and rev-vdW-DF2 are single points on the r²SCAN+rVV10 structures and lattice, and of those only rev-vdW-DF2 has dispersion. The cell keeps the untreated lattice, so a modified layer can be strained. Energies have no zero-point, thermal or spin–orbit terms, and none is a barrier. Against measurements, r²SCAN+rVV10 overbound atoms on metals by a mean 12% of their bonds (28% for halogens), where RPBE erred by 5%, and its shifts of levels were off by 38%. Both missed our marks. A rebuilt layer's shift of levels depends on the structure that its search ended in, which all the methods share. In 76 such layers a second search moved it by a mean 22% (0.24 eV) in r²SCAN+rVV10, and by up to 2 eV, with a change of sign. It moved 78 plain overlayers' shifts by a mean 4%, and seven of those by 0.05 to 0.5 eV."}, {"for": ["bare Ta(110), at 13.0 per nm²", "bare W(110), at 14.2 per nm²"], "about": "r²SCAN+rVV10, on the lowest structures that a search on learned potentials and DFT's relaxations found. A mean or a change counts from the starting surface. RPBE and rev-vdW-DF2 are single points on the r²SCAN+rVV10 structures and lattice, and of those only rev-vdW-DF2 has dispersion. The cell keeps the untreated lattice, so a modified layer can be strained. Energies have no zero-point, thermal or spin–orbit terms, and none is a barrier. Against measurements, r²SCAN+rVV10 overbound atoms on metals by a mean 12% of their bonds (28% for halogens), where RPBE erred by 5%, and its shifts of levels were off by 38%. Both missed our marks."}], "members": [{"member": "bare Nb(110), at 13.0 per nm²", "r²SCAN+rVV10": 0.03, "RPBE": 0.08, "rev-vdW-DF2": 0.2}, {"member": "bare Ta(110), at 13.0 per nm²", "r²SCAN+rVV10": 0.01, "RPBE": 0.0, "rev-vdW-DF2": 0.16}, {"member": "bare W(110), at 14.2 per nm²", "r²SCAN+rVV10": 1.53, "RPBE": 1.41, "rev-vdW-DF2": 1.5}], "agreement": {"margin": 0.03, "all methods": {"on_each_member's_sign": {"agree": 1, "disagree": 0, "too_close_to_tell": 2}, "on_each_pair's_order": {"agree": 2, "disagree": 0, "too_close_to_tell": 1}}, "RPBE against r²SCAN+rVV10": {"on_each_member's_sign": {"agree": 1, "disagree": 0, "too_close_to_tell": 2}, "on_each_pair's_order": {"agree": 2, "disagree": 0, "too_close_to_tell": 1}, "mean_difference": -0.0267, "mean_absolute_difference_as_percent_of_the_mean_size": 11.5, "mean_absolute_difference_in_changes_between_members_as_percent_of_their_mean_size": 11.2}, "rev-vdW-DF2 against r²SCAN+rVV10": {"on_each_member's_sign": {"agree": 1, "disagree": 0, "too_close_to_tell": 2}, "on_each_pair's_order": {"agree": 2, "disagree": 0, "too_close_to_tell": 1}, "mean_difference": 0.0967, "mean_absolute_difference_as_percent_of_the_mean_size": 22.3, "mean_absolute_difference_in_changes_between_members_as_percent_of_their_mean_size": 13.2}}}]}